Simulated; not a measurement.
{"formula": "Nb5Cr4Fe", "space_group": "P4/mmm", "property": "magnetic moments under pressure", "method": {"name": "r²SCAN, from cells of slightly less and more volume with the shape and atoms relaxed, at 0 K", "program": "dft", "known_error": "In our tests of r²SCAN on three strongly magnetic metals, the net moment's fall with pressure was within 12% of the measured one in two of them, but three times too small in YFe₂, and in 29 crystals whose d ln m/d ln V was 1 or more, another meta-GGA found no magnetic order in half, and typically differed by a factor of two in the rest."}, "notes": ["r²SCAN can give V, Cr or Mn moments that are too large, or that the real metal lacks, and may then make it far too soft. In one test, on ten metals in which a third or more of the atoms were of those elements and had at least 1 μB, three bulk moduli were 24 to 43% below the measured ones, and the rest within 18%.", "The remaining notes are on the crystal's structure and ground state.", "r²SCAN puts the magnetic metals Cr, Fe and Co too low in energy beside many of their compounds, so one that has been made can seem unstable, most of all where that element is among its competing phases.", "r²SCAN can give a metal moments that are too large, or that the real one lacks, and can choose the wrong order."], "structure": {"cell": {"a": 3.094, "c": 15.48}, "sites": [["Nb", "1a", 0, 0, 0], ["Nb", "2g", 0, 0, 0.2022], ["Nb", "2g", 0, 0, 0.4013], ["Cr", "2h", 0.5, 0.5, 0.1003], ["Cr", "2h", 0.5, 0.5, 0.3014], ["Fe", "1d", 0.5, 0.5, 0.5]], "relaxed_in": "r²SCAN", "starting_structure": "a guess, made by putting other elements into a known structure and scaling its cell"}, "values": {"log_moment_slope_with_log_volume": 3.63, "hydrostatic_bulk_modulus_GPa": 183}, "ground_state": {"method": "r²SCAN", "program": "dft", "energy_above_hull_meV_per_atom": 144, "magnetic_order": "ferrimagnetic"}, "notes_on_the_results": {"notes": ["With 2% less and more volume (steps of 0.02 in ln V), and the shape and atoms relaxed, in the same magnetic order, the pressure changes by +3.83 and −3.48 GPa, which is a bulk modulus of 183 GPa. Each 1% of volume changes a by 0.33% and c by 0.35%.", "The integral of the spin density's size, which is 0.84 μB per atom, changes by −7.07% when squeezed and by +7.46% when stretched, so d ln m/d ln V is 3.63. The net moment changes by −0.085 and +0.074 μB per formula unit."]}, "run_times": {"this_property": ["r²SCAN relaxation in a fixed cell, 5 runs (10 atoms, 576 k-points, spin-polarised): from 14 s (1 step) to 43 s (3 steps) on 16 vCPUs, summing to 2.4 min."]}}